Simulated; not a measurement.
{"formula": "Zn4InGaO7", "space_group": "P6_3/mmc", "property": "Bader charges", "method": {"name": "r²SCAN, with Bader's analysis of the density", "program": "our DFT code", "known_error": "In our tests on over 100 crystals, our DFT code's and VASP's mean charges of an element differed by 0.01 e in the median, and by about 0.3 e at most, in perchlorates, where our DFT code's match a calculation with all the electrons."}, "notes": ["Sites are numbered by element in the order of the structure's list, and are given only where an element's atoms differ by 0.05 e or more.", "A Bader charge is not an oxidation state: in a salt it's usually smaller, and in an alloy it also counts how the atoms share the space.", "Our own script averages the atoms' charges, and gives any maximum of the density on a bond between two like atoms of a non-metal or metalloid to those atoms.", "The remaining notes are on the crystal's structure and ground state.", "The gap of an oxide of Zn, Cd, In or tetravalent Sn in r²SCAN is often half the real one."], "structure": {"cell": {"a": 3.279, "c": 32.831}, "sites": [["Zn", "4e", 0, 0, 0.1713], ["Zn", "4f", "1/3", "2/3", 0.0928], ["In", "2a", 0, 0, 0], ["Ga", "2c", "1/3", "2/3", 0.25], ["O", "2b", 0, 0, 0.25], ["O", "4e", 0, 0, 0.1114], ["O", "4f", "1/3", "2/3", 0.0331], ["O", "4f", "1/3", "2/3", 0.19]], "relaxed_in": "r²SCAN", "starting_structure": "a calculated one from the Materials Project"}, "values": {"mean_charges_e": {"Zn": 1.3, "In": 1.95, "Ga": 1.97, "O": -1.3}, "charges_of_unlike_sites_e": {"O1": -1.34, "O2": -1.28, "O3": -1.3, "O4": -1.3}, "mean_basin_volumes_Å3": {"Zn": 10.5, "In": 11.7, "Ga": 7.8, "O": 13.0}}, "ground_state": {"method": "r²SCAN", "program": "our DFT code", "energy_above_hull_meV_per_atom": 13, "magnetic_order": "none"}, "run_times": {"this_property": ["Our DFT code, r²SCAN single point with Bader charges (26 atoms, 242 k-points): 53 s on 4 vCPUs (Intel Xeon)."]}}